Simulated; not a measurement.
{"formula": "Ba4SnSb4", "space_group": "P4_2/nmc", "property": "electric field gradients and quadrupole couplings", "method": {"name": "r²SCAN+rVV10", "program": "dft", "known_error": "In our tests on 74 crystals, 83 quadrupole couplings of various elements lay typically 10% from the measured ones, and within 25% four times in five, though small ones can be far off."}, "notes": ["The gradients are for atoms at rest. Vzz is the tensor's principal value of largest size. A coupling is the size of eQVzz/h, for the isotope's tabulated quadrupole moment Q (Stone, IAEA, INDC(NDS)-0833, 2021).", "Spin–orbit coupling is left out, which can move the gradients at and beside Sn and Sb. In our tests it moved some heavy elements' by next to nothing, and Bi's in Bi₂Se₃ by over half.", "The remaining notes are on the crystal's structure and ground state.", "With spin–orbit coupling a gap in r²SCAN+rVV10 is usually too narrow, so it needn't be nearer the real one than the gap without."], "caution": "The crystal's structure or ground state is in some doubt; see the notes after the results.", "structure": {"origin_choice": 2, "cell": {"a": 10.052, "c": 7.316}, "sites": [["Ba", "8g", 0.25, 0.0156, 0.5587], ["Sn", "2a", 0.75, 0.25, 0.75], ["Sb", "8g", 0.25, 0.5144, 0.0378]], "relaxed_in": "r²SCAN+rVV10", "starting_structure": "a calculated one from the Alexandria database"}, "values": {"sites": {"Ba": {"Vzz_1e21_V_per_m2": -3.9, "asymmetry": 0.37, "isotope": "137Ba", "quadrupole_coupling_size_MHz": 22.2, "highest_NQR_line_MHz": 11.4}, "Sn": {"Vzz_1e21_V_per_m2": 0.099, "asymmetry": 0.0}, "Sb": {"Vzz_1e21_V_per_m2": 37.0, "asymmetry": 0.24, "Vzz_axis": "towards a neighbouring Sn", "isotope": "121Sb", "quadrupole_coupling_size_MHz": 486, "highest_NQR_line_MHz": 144}}}, "ground_state": {"method": "r²SCAN+rVV10", "program": "dft", "energy_above_hull_meV_per_atom": 16, "magnetic_order": "none"}, "notes_on_the_results": {"notes": ["By Löwdin's projections, Sb's p orbital along the axis of Vzz holds 1.00 electrons, and the two across it 1.44 each on average. These counts move charge from anions to cations, so they compare only between sites with like neighbours, and to about 0.03 electron. In our tests such counts followed large changes of a gradient, but not always those of about 10%.", "The remaining notes are on the crystal's structure and ground state.", "In r²SCAN+rVV10, a gap as narrow as this crystal's is often half the real one, or less."]}, "run_times": {"this_property": ["r²SCAN+rVV10 single point with electric field gradients (18 atoms, 54 k-points): 42 s on 4 vCPUs (AMD EPYC).", "r²SCAN+rVV10 single point (18 atoms, 54 k-points): 59 s on 4 vCPUs (AMD EPYC).", "Together these used 6.7 vCPU-minutes."]}}